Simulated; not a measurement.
{"formula": "Li2CdGeS4", "space_group": "Pmn2_1", "property": "the gap and the moments in a hybrid functional", "method": {"name": "a hybrid functional, starting from the crystal as relaxed in r²SCAN", "program": "dft", "settings": {"hybrid": "r2SCAN0"}, "run_in": "r²SCAN0", "as_run": ["The DFT code calculated the crystal as relaxed in r²SCAN, with no atom moved, in r²SCAN0, which has 25% exact exchange at every range, with the rest of exchange and correlation from r²SCAN."], "in_general": "Bands and any moments are made self-consistent in the hybrid from the ground state's magnetic order, with atoms held and without spin–orbit coupling. The less a crystal screens, the more exact exchange it needs. In our tests against 125 nonmagnetic solids' measured gaps, HSE06 was mostly nearer where PBE0 gave under 5 eV, which averaged 0.5 too wide. PBE0 was nearer above. Beyond 6.5 eV both fell short. The DFT code gives the levels and the moments, and our own scripts find the band edges among them."}, "notes": ["The DFT code calculated the crystal as relaxed in r²SCAN, with no atom moved, in r²SCAN0, which has 25% exact exchange at every range, with the rest of exchange and correlation from r²SCAN."], "structure": {"cell": {"a": 7.775, "b": 6.856, "c": 6.403}, "sites": [["Li", "4b", 0.2462, 0.1703, 0], ["Cd", "2a", 0, 0.3513, 0.4987], ["Ge", "2a", 0, 0.6738, 1.001], ["S", "2a", 0, 0.365, 0.8981], ["S", "2a", 0, 0.6926, 0.3473], ["S", "4b", 0.2289, 0.8319, 0.8797]], "relaxed_in": "r²SCAN", "starting_structure": "a measured one from the Crystallography Open Database"}, "values": {"band_gap_by_r²SCAN0_in_eV": 4.41}, "notes_on_the_results": {"notes": ["Band gap (r²SCAN0): 4.41 eV, direct, at Γ. r²SCAN's own gap is 2.83 eV, and direct."]}, "run_times": {"this_calculation": ["r²SCAN0 single point with band energies (16 atoms, 36 k-points, bands at 8 k-points): 26 s on 16 vCPUs (AMD EPYC)."]}}